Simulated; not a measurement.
{"formula": "Ca4Te3", "space_group": "R-3m", "property": "band gap", "method": {"name": "HSE06, without phonons or spin–orbit coupling, but for the values that name the coupling", "program": "dft", "known_error": "In our tests HSE06 closed several narrow gaps, of up to 0.3 eV, and an optical one of 0.75 eV. A zero can also be false where the real crystal has a lower symmetry."}, "notes": ["The calculation keeps the crystal's symmetry, so it could miss a gap that needs orbitals or charges to order, or atoms to pair."], "values": {"band_gap_eV": 0.0, "band_gap_with_spin_orbit_eV": 0.0}, "structure": {"cell": {"a": 4.407, "c": 43.092}, "sites": [["Ca", "6c", 0, 0, 0.1297], ["Ca", "6c", 0, 0, 0.3763], ["Te", "3a", 0, 0, 0], ["Te", "6c", 0, 0, 0.2469]], "relaxed_in": "r²SCAN+rVV10", "starting_structure": "a calculated one from the Alexandria database"}, "ground_state": {"method": "r²SCAN+rVV10", "program": "dft", "energy_above_hull_meV_per_atom": 70, "band_gap_eV": 0.0, "band_gap_with_spin_orbit_eV": 0.0, "magnetic_order": "none"}, "notes_on_the_results": {"notes": ["The valence and conduction bands overlap, by at least 0.16 eV.", "When HSE06 is made self-consistent with spin–orbit coupling, any gap is still under 0.05 eV."]}, "run_times": {"this_property": ["HSE06 single point with band energies (7 atoms, 100 k-points, bands at 6 k-points): 29 s on 16 vCPUs (AMD EPYC).", "HSE06+SOC single point with band energies (7 atoms, 100 k-points, bands at 2 k-points): 2.3 min on 32 vCPUs (AMD EPYC).", "Together these used 82 vCPU-minutes."]}}